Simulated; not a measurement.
{"material": "amorphous SiO₂/largely crystalline HfO₂ with an oxide layer of 75% W and 25% Y", "family": "dipole layers between amorphous silica and largely crystalline hafnia", "design": {"dopant": "Y", "codopant": "W", "share": 75}, "added_cations_1e14_per_cm2": {"W": 5.44, "Y": 1.81}, "method": "Learned potentials made this structure. NEP89 quenched the two films, and PET-MAD relaxed them, and then, with every mass set to 25 u, melted the middle of the stack at 5000 K, held it at 3200 K for 4.5 ps, cooled it to 1400 K in 9 ps and then to 100 K, and relaxed it. r²SCAN at 500 eV (PAW, Γ point, dipole correction) then relaxed it for up to 12 steps, towards 0.12 eV/Å. Atoms tagged 0 stayed where the potentials put them, and those tagged 2 moved as one body. The undoped stacks' and crystalline oxides' values were calculated beforehand in the DFT code, with the same PAW files. A threshold shift is the vacuum step of a blank, which is the same stack with a layer of HfO₂, less this stack's.", "check_against_measurements": "This method missed its check: for six elements, differences between mean shifts were 0.32 V off, where 0.25 was allowed and predicting no change gives 0.44. That supports a large change's direction, and not its size. The other quantities are unchecked. No measured shift was compared for W. Measured with Y alone, in other stacks: −0.14 V for 0.1 nm of its oxide, and −0.22 V for 0.7 nm (Zheng et al., IEEE Transactions on Electron Devices, 2022).", "limits": "There is no silicon channel, gate metal or fixed charge, and the layer was put at the interface by hand. The potentials have no explicit long-range electrostatics. PET-MAD's energies favour large dipoles more than r²SCAN's do, so it probably exaggerates differences between layers. The slab's free faces can set its gap. The melt's height is fixed by an assumed volume for each oxide, which the added thickness mostly repeats.", "note": "This is one small glass. Its step scatters from glass to glass by 0.6 to 1.2 V, depending on the layer, so only the mean of many is a prediction. A state's shares are as the DFT code divides it among the atoms, and another division would give other shares.", "zero_of_the_shifts": "The blank only adds HfO₂ to HfO₂, which should shift nothing, yet its vacuum step lies 0.26 ± 0.05 V from that of the stack with no layer, for an unknown cause. So the zero of these shifts is unsure by about that much, and those from the blank were mostly more negative than the measured ones. This layer's mean shift is negative from the blank and positive from the stack with no layer, so the calculation doesn't show which way it moves a threshold.", "threshold_shift_of_all_cells_V": {"mean": -0.235, "standard_error": 0.076, "cells": 127, "mean_from_the_stack_with_no_layer": 0.027}, "r2SCAN": {"vacuum_step_hafnia_less_silica_eV": -1.033, "slab_gap_eV": 3.069, "highest_filled_state_shares": {"O": 0.95, "Si": 0.0, "Hf": 0.05, "W": 0.0, "Y": 0.0}, "lowest_empty_state_shares": {"O": 0.37, "Si": 0.0, "Hf": 0.02, "W": 0.6, "Y": 0.01}, "threshold_shift_V": -0.382, "largest_force_left_eV_per_angstrom": 0.105, "dopants": {"W": {"effective_coordination_number": 4.35, "oxygen_bond_angstrom": 1.823, "share_of_its_oxygens_on_Si": 0.16, "share_of_its_oxygens_on_Hf": 0.28}, "Y": {"effective_coordination_number": 6.16, "oxygen_bond_angstrom": 2.278, "share_of_its_oxygens_on_Si": 0.0, "share_of_its_oxygens_on_Hf": 0.27}}, "Si_O_Si_bridges": 46, "oxygens_on_one_Si": 4, "O_O_bonds": 0}, "structure_from_the_learned_potentials": {"cell_angstrom": [10.5, 10.5, 30.0], "elements": "O O O O O Si Si O Si Si Si O Si Si O O O Si O Si Si O O Si Si Si O O O O O Si O O O O O O O O Si O O O Si O O O O O O O O Si O O O Si Si O Si Si Si O Si O Si O O O O O Hf O O O Hf O Hf O O O O O O O Hf O O O Hf Hf O O O O Hf O O O O O O Hf Hf O Hf O Hf O O Hf O O Hf Hf O O Hf O Hf O Hf O Hf O Hf O O Hf O Hf O O Hf O O O O O O O Hf Hf O O O W W W O O W O W O O O O O Y O O O Y O O O O O O W O", "tags": "10101100000011110010110100110001001100111010000101011100101101001011011021122222121211221221222121211111111222211122211221121112221212122121121111111111111111111111111111111", "positions_angstrom": [[9.05, 7.69, 9.932], [6.463, 9.793, 5.082], [6.949, 7.954, 11.715], [7.145, 3.904, 5.463], [7.072, 3.889, 11.697], [9.381, 0.744, 8.858], [5.062, 9.721, 5.92], [4.737, 3.018, 6.006], [2.286, 0.317, 6.0], [1.471, 7.931, 7.269], [6.609, 5.971, 8.356], [3.157, 4.156, 7.736], [3.569, 6.166, 11.15], [7.941, 6.996, 10.876], [1.106, 8.057, 8.87], [1.416, 5.305, 15.008], [5.326, 6.929, 7.981], [5.747, 4.28, 6.198], [8.588, 6.034, 12.008], [3.699, 2.698, 7.196], [10.467, 8.499, 9.948], [5.37, 3.077, 13.442], [3.79, 0.089, 5.364], [5.486, 3.694, 11.945], [8.681, 3.822, 6.031], [6.807, 9.943, 8.35], [10.069, 10.043, 9.671], [4.474, 7.435, 10.676], [4.597, 8.189, 5.811], [6.177, 4.528, 7.749], [0.676, 4.201, 8.375], [3.851, 1.999, 9.915], [8.748, 3.639, 7.651], [8.982, 10.395, 5.143], [9.552, 3.663, 12.58], [6.931, 6.1, 9.924], [1.889, 9.407, 6.712], [8.011, 6.479, 7.635], [9.83, 2.129, 9.556], [7.741, 0.665, 8.891], [2.194, 4.275, 9.028], [4.516, 2.015, 8.415], [3.7, 1.165, 13.017], [9.978, 0.842, 7.359], [9.97, 1.032, 5.744], [5.452, 10.163, 7.46], [8.366, 7.775, 5.32], [2.517, 2.942, 9.904], [2.732, 6.909, 7.017], [0.52, 8.241, 11.431], [0.962, 0.732, 5.136], [2.547, 6.732, 12.272], [4.986, 2.589, 10.892], [1.615, 8.033, 12.596], [9.45, 2.54, 5.384], [2.49, 1.681, 6.874], [5.033, 9.679, 11.94], [7.912, 9.303, 5.661], [5.632, 8.539, 10.978], [6.248, 9.129, 9.607], [9.066, 6.73, 6.375], [8.557, 4.477, 11.596], [4.341, 6.862, 6.671], [4.889, 5.607, 5.766], [3.595, 10.424, 11.971], [9.337, 5.275, 5.693], [9.753, 3.608, 8.904], [3.4, 0.538, 10.472], [0.046, 7.358, 6.705], [2.647, 5.552, 9.932], [9.18, 4.495, 10.109], [7.828, 9.237, 7.295], [9.636, 9.364, 23.378], [4.087, 5.808, 21.312], [6.833, 5.9, 21.189], [0.249, 0.614, 23.098], [6.967, 7.614, 24.469], [5.816, 2.364, 24.908], [4.376, 2.362, 23.388], [3.008, 9.355, 24.85], [9.375, 2.389, 21.218], [0.564, 5.864, 24.914], [4.57, 5.031, 11.763], [5.816, 5.867, 24.908], [1.474, 4.097, 19.042], [6.837, 2.391, 21.08], [6.968, 4.114, 24.474], [3.007, 5.859, 24.862], [6.85, 9.532, 20.639], [0.249, 4.112, 23.101], [9.633, 2.364, 23.38], [2.65, 7.553, 20.818], [2.971, 0.612, 22.903], [5.496, 4.112, 23.092], [3.008, 2.354, 24.867], [1.116, 7.624, 19.326], [9.635, 5.864, 23.377], [1.635, 2.224, 20.758], [0.564, 2.361, 24.918], [1.591, 5.744, 20.947], [3.882, 9.535, 17.704], [4.106, 2.419, 21.254], [0.835, 2.514, 14.77], [5.448, 2.498, 19.554], [0.26, 5.734, 19.367], [5.43, 2.113, 17.438], [0.25, 9.396, 19.713], [5.498, 7.61, 23.082], [4.379, 5.86, 23.387], [2.974, 7.6, 22.902], [8.255, 2.368, 24.846], [7.908, 7.679, 20.74], [9.349, 9.311, 21.24], [9.632, 0.592, 19.344], [1.716, 7.609, 24.487], [1.714, 4.109, 24.494], [8.224, 4.114, 22.889], [1.592, 9.368, 21.199], [5.383, 5.815, 19.752], [8.224, 0.618, 22.889], [6.965, 0.615, 24.471], [9.54, 0.899, 13.65], [0.094, 2.441, 19.414], [8.255, 9.365, 24.838], [2.744, 4.022, 20.753], [4.592, 0.613, 19.594], [8.06, 0.698, 20.742], [2.972, 4.102, 22.91], [0.565, 9.362, 24.915], [4.381, 9.36, 23.38], [1.194, 1.659, 12.007], [1.716, 0.61, 24.489], [2.797, 1.939, 17.597], [0.252, 7.615, 23.093], [7.989, 4.153, 20.779], [5.816, 9.364, 24.901], [8.256, 5.868, 24.841], [4.106, 9.215, 21.182], [8.226, 7.612, 22.886], [0.432, 5.769, 17.293], [6.515, 7.441, 19.223], [5.494, 0.614, 23.086], [5.208, 9.106, 19.315], [2.934, 0.555, 20.792], [6.635, 4.236, 19.264], [1.031, 10.119, 16.648], [3.618, 3.138, 15.402], [2.652, 0.217, 17.181], [8.221, 8.417, 17.098], [6.81, 1.022, 17.085], [6.586, 9.671, 17.738], [9.42, 4.113, 19.337], [4.449, 1.843, 14.571], [2.501, 9.396, 12.533], [0.076, 2.231, 13.159], [7.214, 1.328, 18.907], [7.155, 7.242, 16.5], [0.911, 7.811, 14.035], [9.765, 7.86, 16.276], [3.347, 0.526, 15.473], [1.69, 3.757, 16.688], [8.291, 10.045, 16.175], [5.907, 0.998, 15.259], [2.357, 7.506, 16.39], [9.957, 0.983, 15.943], [8.084, 2.072, 16.47], [8.974, 8.198, 18.851], [0.162, 2.397, 17.408], [1.803, 0.118, 19.068], [9.358, 6.098, 20.958], [4.001, 7.394, 19.318], [0.932, 6.855, 15.738], [4.14, 4.146, 19.298]]}, "structure_after_r2SCAN": {"cell_angstrom": [10.5, 10.5, 30.0], "elements": "O O O O O Si Si O Si Si Si O Si Si O O O Si O Si Si O O Si Si Si O O O O O Si O O O O O O O O Si O O O Si O O O O O O O O Si O O O Si Si O Si Si Si O Si O Si O O O O O Hf O O O Hf O Hf O O O O O O O Hf O O O Hf Hf O O O O Hf O O O O O O Hf Hf O Hf O Hf O O Hf O O Hf Hf O O Hf O Hf O Hf O Hf O Hf O O Hf O Hf O O Hf O O O O O O O Hf Hf O O O W W W O O W O W O O O O O Y O O O Y O O O O O O W O", "tags": "10101100000011110010110100110001001100111010000101011100101101001011011021122222121211221221222121211111111222211122211221121112221212122121121111111111111111111111111111111", "positions_angstrom": [[9.056, 7.692, 9.938], [6.463, 9.793, 5.082], [6.95, 7.953, 11.712], [7.145, 3.904, 5.463], [7.081, 3.893, 11.671], [9.381, 0.745, 8.858], [5.062, 9.721, 5.92], [4.737, 3.018, 6.006], [2.286, 0.317, 6.0], [1.471, 7.931, 7.269], [6.609, 5.971, 8.356], [3.157, 4.156, 7.736], [3.578, 6.177, 11.135], [7.943, 6.997, 10.875], [1.105, 8.064, 8.867], [1.589, 5.371, 15.035], [5.326, 6.929, 7.981], [5.747, 4.28, 6.198], [8.592, 6.034, 12.004], [3.699, 2.698, 7.196], [10.47, 8.503, 9.952], [5.384, 3.11, 13.427], [3.79, 0.089, 5.364], [5.497, 3.708, 11.928], [8.681, 3.822, 6.031], [6.807, 9.943, 8.35], [10.069, 10.045, 9.672], [4.479, 7.446, 10.66], [4.597, 8.189, 5.811], [6.177, 4.528, 7.749], [0.676, 4.201, 8.375], [3.853, 2.004, 9.916], [8.748, 3.639, 7.651], [8.982, 10.395, 5.143], [9.559, 3.66, 12.571], [6.936, 6.1, 9.92], [1.889, 9.407, 6.712], [8.011, 6.479, 7.635], [9.829, 2.131, 9.554], [7.741, 0.669, 8.884], [2.195, 4.277, 9.026], [4.516, 2.015, 8.415], [3.741, 1.166, 13.028], [9.978, 0.842, 7.359], [9.97, 1.032, 5.744], [5.452, 10.163, 7.46], [8.366, 7.775, 5.32], [2.518, 2.945, 9.899], [2.732, 6.909, 7.017], [0.529, 8.248, 11.432], [0.962, 0.732, 5.136], [2.559, 6.74, 12.258], [4.992, 2.6, 10.88], [1.638, 8.046, 12.586], [9.45, 2.54, 5.384], [2.49, 1.681, 6.874], [5.052, 9.687, 11.934], [7.912, 9.303, 5.661], [5.638, 8.543, 10.975], [6.259, 9.123, 9.602], [9.066, 6.73, 6.375], [8.566, 4.48, 11.59], [4.341, 6.862, 6.671], [4.889, 5.607, 5.766], [3.618, 10.439, 11.977], [9.337, 5.275, 5.693], [9.754, 3.61, 8.903], [3.41, 0.545, 10.476], [0.046, 7.358, 6.705], [2.652, 5.558, 9.922], [9.189, 4.504, 10.103], [7.828, 9.237, 7.295], [9.757, 9.429, 23.394], [4.211, 5.866, 21.325], [6.956, 5.959, 21.206], [0.37, 0.679, 23.114], [7.088, 7.679, 24.485], [5.937, 2.429, 24.924], [4.498, 2.427, 23.404], [3.129, 9.42, 24.866], [9.505, 2.455, 21.226], [0.685, 5.929, 24.93], [4.586, 5.044, 11.733], [5.938, 5.932, 24.924], [1.602, 4.166, 19.052], [6.967, 2.441, 21.088], [7.089, 4.18, 24.49], [3.128, 5.924, 24.878], [6.981, 9.6, 20.644], [0.37, 4.177, 23.117], [9.754, 2.429, 23.397], [2.772, 7.618, 20.838], [3.092, 0.677, 22.919], [5.617, 4.177, 23.108], [3.129, 2.42, 24.883], [1.246, 7.689, 19.357], [9.756, 5.929, 23.393], [1.769, 2.288, 20.762], [0.685, 2.426, 24.934], [1.712, 5.802, 20.967], [4.007, 9.607, 17.723], [4.235, 2.49, 21.267], [0.922, 2.609, 14.757], [5.571, 2.558, 19.571], [0.388, 5.804, 19.394], [5.543, 2.168, 17.475], [0.387, 9.456, 19.736], [5.619, 7.675, 23.099], [4.5, 5.925, 23.404], [3.095, 7.665, 22.918], [8.376, 2.433, 24.862], [8.031, 7.745, 20.758], [9.472, 9.372, 21.253], [9.777, 0.657, 19.358], [1.837, 7.674, 24.503], [1.836, 4.174, 24.51], [8.345, 4.179, 22.905], [1.708, 9.435, 21.233], [5.513, 5.875, 19.771], [8.345, 0.683, 22.905], [7.086, 0.68, 24.487], [9.624, 0.932, 13.694], [0.225, 2.51, 19.429], [8.376, 9.43, 24.855], [2.874, 4.089, 20.767], [4.73, 0.674, 19.629], [8.195, 0.755, 20.756], [3.093, 4.167, 22.926], [0.686, 9.427, 24.931], [4.502, 9.425, 23.396], [1.234, 1.687, 12.009], [1.838, 0.675, 24.505], [2.887, 1.971, 17.606], [0.373, 7.68, 23.109], [8.114, 4.208, 20.792], [5.937, 9.429, 24.917], [8.377, 5.933, 24.857], [4.227, 9.274, 21.19], [8.347, 7.677, 22.902], [0.575, 5.865, 17.313], [6.638, 7.505, 19.247], [5.615, 0.679, 23.102], [5.326, 9.164, 19.322], [3.064, 0.62, 20.811], [6.765, 4.292, 19.283], [1.086, 10.182, 16.715], [3.734, 3.146, 15.462], [2.741, 0.253, 17.192], [8.338, 8.475, 17.095], [6.921, 1.082, 17.113], [6.693, 9.736, 17.752], [9.552, 4.182, 19.357], [4.516, 1.86, 14.577], [2.519, 9.407, 12.516], [0.134, 2.272, 13.171], [7.377, 1.389, 18.908], [7.23, 7.34, 16.496], [0.95, 7.833, 14.032], [9.85, 7.89, 16.258], [3.399, 0.549, 15.471], [1.823, 3.83, 16.716], [8.407, 10.126, 16.212], [5.984, 1.06, 15.274], [2.476, 7.626, 16.354], [10.06, 1.075, 15.971], [8.172, 2.142, 16.46], [9.091, 8.263, 18.85], [0.272, 2.498, 17.416], [1.953, 0.16, 19.102], [9.484, 6.175, 20.966], [4.12, 7.451, 19.337], [1.061, 6.913, 15.746], [4.264, 4.204, 19.306]]}, "run_times": ["melt and quench of 2 cells with the learned potential PET-MAD, 64 runs (173 atoms): 2,105 to 6,368 s each on 4 vCPUs (AMD EPYC, Intel Xeon).", "r²SCAN relaxation, 128 runs (173 atoms): 142 to 796 s each on 16 vCPUs (AMD EPYC, Intel Xeon).", "HSE06 single point, 4 runs (173 atoms): 520 to 941 s each on 16 vCPUs (AMD EPYC, Intel Xeon)."]}